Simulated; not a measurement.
{"formula": "Na2Pb(BO3)2", "space_group": "R-3", "property": "Bader charges", "method": {"name": "r²SCAN, with Bader's analysis of the density", "program": "our DFT code", "known_error": "In our tests on over 100 crystals, our DFT code's and VASP's mean charges of an element differed by 0.01 e in the median, and by about 0.3 e at most, in perchlorates, where our DFT code's match a calculation with all the electrons."}, "notes": ["A Bader charge is not an oxidation state: in a salt it's usually smaller, and in an alloy it also counts how the atoms share the space.", "Our own script averages the atoms' charges, and gives any maximum of the density on a bond between two like atoms of a non-metal or metalloid to those atoms.", "The values leave out spin–orbit coupling.", "The remaining notes are on the crystal's structure and ground state.", "The gap in r²SCAN is typically 20 to 30% too narrow, by our tests."], "structure": {"cell": {"a": 5.035, "c": 17.042}, "sites": [["Na", "6c", 0, 0, 0.1898], ["Pb", "3a", 0, 0, 0], ["B", "6c", 0, 0, 0.4086], ["O", "18f", 0.0419, 0.2926, 0.5883]], "relaxed_in": "r²SCAN", "starting_structure": "a calculated one, made by putting other elements into a structure from the Materials Project or the Crystallography Open Database and relaxing it with the learned potential PET-OMat"}, "values": {"mean_charges_e": {"Na": 0.88, "Pb": 2.24, "B": 2.41, "O": -1.47}, "mean_basin_volumes_Å3": {"Na": 8.1, "Pb": 13.6, "B": 1.6, "O": 15.3}}, "ground_state": {"method": "r²SCAN", "program": "our DFT code", "energy_above_hull_meV_per_atom": 0, "magnetic_order": "none"}, "run_times": {"this_property": ["Our DFT code, r²SCAN single point with Bader charges (11 atoms, 320 k-points): 18 s on 4 vCPUs (Intel Xeon)."]}}